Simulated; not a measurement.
{"material": "amorphous Al₀.₈B₀.₂O₁.₅ on 4H-SiC", "family": "amorphous insulators on GaN and silicon carbide", "design": {"channel": "4H-SiC", "host": "Al", "guest": "B", "share": 0.2, "nitrogen": 0}, "what": "band alignment of amorphous Al₀.₈B₀.₂O₁.₅ on 4H-SiC(0001)", "method": "The line-up is the mean of 10 stacks in r²SCAN, and the insulator's edges are the median of 6 vibrating cells in dielectric-dependent PBE0. All were quenched with the learned potential PET-MAD. The channel's edges are HSE06's, with spin–orbit coupling. The code is our DFT code, but for the channel's lattice and spin–orbit shift and the permittivity, which are VASP's. The interfaces are abrupt, with no interlayer. A stack has a gap if r²SCAN gives it over 0.3 eV at its one k-point. The others are averaged in, and the barriers are unsound if they are the majority. VASP is version 6.6.1, in our patched build r9 for the channel, and our patched build r10 for the permittivity. Stacks and cells of the glass are tested by their structures, with limits of our own, and those that fail are left out of the means. A stack fails if no chain of bonds leads through its insulator, if it holds a molecule of N₂, or if it partly crystallised. A cell of the glass fails for either of the last two reasons, and also counts as partly crystallised if neighbouring cations' bond-order vectors q₆ overlap by over 0.5 on average. One with a bond between two anions is also run in r²SCAN on 2×2×2 k-points, and fails unless it has a gap of at least 0.5 eV there. Any that fail several tests are counted under only one. The method's own check against measurements was made without these tests. PET-MAD gives forces in two ways, as the gradient of its energy and by a quicker direct prediction, which needn't agree with it. The glass alone was quenched with the gradient. The stacks, and the glasses in the method's own check against measurements, were quenched with the direct forces. On average, the middles of the stacks' films are 95% as dense as the glass. The optical permittivity is from r²SCAN in VASP.", "check_against_measurements": {"summary": "Barriers for holes were compared with 18 photoemission values from three groups, mostly of simple oxides on GaN. A change of insulator within one group's values was 0.63 eV off, against 1.03 eV for predicting no change, but among the metal oxides alone it was hardly better than predicting no change. Barriers for electrons failed the same check (1.6 eV off, no better than no change), and oxynitrides, the interface's own dipole and the other properties are unchecked.", "properties": {"barrier for holes": {"bar": "missed, with an error in a change of 0.63 eV, where 0.5 was allowed and predicting no change gives 1.03", "least_change_taken_as_resolved": "0.65 eV"}}, "failed": {"barrier for electrons": "an error in a change of 1.63 eV, against a bar of 0.50 and 1.60 for predicting no change"}}, "known_limit": "Against 12 measured cases on GaN and SiC, ten of this method's conduction edges were within about 0.8 eV, as often high as low. MgO's was about 3 eV too low, and that of an oxide of Al and Ti 1.5 eV too high. So a change in the barrier for electrons between insulators was no better than predicting none.", "caveats": ["By our own rule, a cell is partly crystallised if its cations' strongest Bragg peak is over half a perfect crystal's. Glassy ones have 0.15 to 0.4 of it, and some lie between.", "The hybrid's gaps of these glasses can miss those of real films by about 2 eV either way. Silica's is 9.9 eV against a measured 8.9 (Afanas'ev and Stesmans, 2000), and MgO's barriers on GaN are 2.3 eV for holes and 0.1 for electrons, against a measured 1.2 and 2.8 (Supardan and colleagues, 2019)."], "against_photoemission": "This very pair wasn't compared. In the check's Al₂O₃ on 4H-SiC, the insulator's conduction edge over the channel's valence edge is 0.82 eV below one group's measured value, and the barrier for holes is 0.71 eV above one group's measured value. This design may miss by another amount.", "percent_of_stacks_with_a_gap": 100.0, "channel_gap_ev": 3.137, "values": {"electron_barrier_ev": 1.241, "hole_barrier_ev": 3.07, "insulator_gap_ev": 7.449, "density_g_cm3": 2.588, "optical_permittivity": 2.469}, "standard_errors_of_sampling": {"electron_barrier_ev": 0.118, "hole_barrier_ev": 0.151, "insulator_gap_ev": 0.108, "density_g_cm3": 0.052, "optical_permittivity": 0.03}, "tests_of_the_structures": {"stacks": {"calculated": 10, "passed": 10}, "cells_of_the_glass": {"calculated": 6, "passed": 6}}, "definitions": "The barrier for holes is the channel's valence edge less the insulator's, and that for electrons is the insulator's conduction edge less the channel's. By our own rule, the glass's valence edge passes over one filled level for every 20 anions, which in oxides usually puts it 0.2 to 0.7 eV under the highest, and with nitrogen can put it further. Its conduction edge passes over up to as many empty levels that are spread over fewer than ten atoms.", "run_times": ["r²SCAN and HSE06 on the channel's crystal in our DFT code (8 atoms): 8 s on 16 vCPUs (Intel Xeon).", "melt and quench of the insulator on the channel with PET-MAD, 10 runs (295 atoms): 812 to 2,198 s each on 16 vCPUs (AMD EPYC, Intel Xeon).", "r²SCAN relaxation of the stack in our DFT code, 10 runs (391 atoms): 185 to 352 s each on 16 vCPUs (AMD EPYC, Intel Xeon).", "melt, quench and vibrations of the glass with PET-MAD, on its energy's gradient, 6 runs (125 atoms): 3,114 to 3,451 s each on 4 vCPUs (Intel Xeon).", "r²SCAN relaxation of the glass in our DFT code, 6 runs (125 atoms): 137 to 640 s each on 16 vCPUs (AMD EPYC, Intel Xeon).", "levels of the glass in our DFT code, once with HSE06 and twice with dielectric-dependent PBE0, 6 runs (125 atoms): 153 to 411 s each on 16 vCPUs (AMD EPYC, Intel Xeon)."]}